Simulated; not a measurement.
{"formula": "SrCaSeS", "space_group": "R3m", "property": "surface energy and band edges", "of": {"face": "(1 0 -1 4)", "terminations": ["SrCaSeS, with SrCaSeS at 2.98 Å beneath it as cut", "SrCaSeS, with SrCaSeS at 2.98 Å beneath it as cut"]}, "method": {"name": "r²SCAN+rVV10 on a slab, with HSE06 for the band edges that are marked so", "program": "dft", "known_error": "In our tests on ten faces, ionisation energies were on average 0.4 eV off in HSE06 and 0.8 in r²SCAN, and up to 1.1 and 1.7 too low (MgO), and seven faces' affinities 0.3 and 0.4 eV off on average, and up to 0.9 and 1.2; the surface energy is untested."}, "notes": ["The cut breaks 2.8 Ca–S (2.90 Å), 2.8 Ca–Se (2.96 Å), 2.8 Sr–S (3.00 Å) and 2.8 Sr–Se (3.07 Å) bonds per nm², for the two new faces together.", "The slab's two sides end in the same planes, but their atoms may lie differently, so its energy and stress are their means, and any pair of numbers has one for each.", "The slab is bare and stoichiometric. A learned potential (PET-OMat) chose its cut and starting positions, from which r²SCAN+rVV10 relaxed it, with its middle held. A reconstruction may have been missed.", "The remaining notes are on the crystal's structure and ground state.", "The gap in r²SCAN+rVV10 is typically 20 to 30% too narrow, by our tests."], "values": {"mean_surface_energy_J_per_m2": 0.56, "ionisation_energy_eV": [4.79, 4.86], "electron_affinity_eV": [2.23, 2.3], "ionisation_energy_hse06_eV": [5.07, 5.14], "electron_affinity_hse06_eV": [1.97, 2.04], "mean_tensile_surface_stress_averaged_over_directions_N_per_m": 0.9, "outer_atoms_move_out_from_slab_middle_A": [{"S": -0.04, "Sr": -0.01, "Ca": -0.12, "Se": 0.09}, {"S": -0.02, "Sr": 0.0, "Ca": -0.13, "Se": 0.07}]}, "structure": {"cell": {"a": 4.212, "c": 20.676}, "sites": [["Sr", "3a", 0, 0, 0], ["Ca", "3a", 0, 0, 0.4944], ["Se", "3a", 0, 0, 0.2425], ["S", "3a", 0, 0, 0.7513]], "relaxed_in": "r²SCAN+rVV10", "starting_structure": "a calculated one from the Alexandria database", "slab": {"atoms": 28, "thickness_A": 20.9, "surface_cell": {"a": 4.21, "b": 8.44, "gamma": 90.0}}}, "ground_state": {"method": "r²SCAN+rVV10", "program": "dft", "energy_above_hull_meV_per_atom": 30, "magnetic_order": "none"}, "run_times": {"this_property": ["The learned potential PET-OMat, first guess at the structure, which DFT may not use (4 atoms): 9 s on 4 vCPUs (Intel Xeon).", "The learned potential PET-OMat, screening and relaxations of candidate slabs, 3 runs (at most 128 atoms): from 24 s (1 face) to 92 s (13 faces) on 16 vCPUs (AMD EPYC), summing to 2.5 min.", "r²SCAN+rVV10 single point, 14 runs (cell with vacuum): from 15 s (28 atoms, 15 k-points) to 63 s (80 atoms, 6 k-points) on 16 vCPUs (AMD EPYC), summing to 7.4 min.", "r²SCAN+rVV10 single point, 5 runs: from 5 s (4 atoms, 114 k-points) to 20 s (20 atoms, 15 k-points, cell with vacuum) on 4 vCPUs (AMD EPYC), summing to 49 s.", "r²SCAN+rVV10 relaxation in a fixed cell, 8 runs (cell with vacuum): from 14 s (20 atoms, 8 k-points, 4 steps) to 86 s (80 atoms, 4 k-points, 5 steps) on 16 vCPUs, summing to 5.6 min.", "r²SCAN+rVV10 single point with band energies, 4 runs (cell with vacuum): from 35 s (28 atoms, 15 k-points, bands at 26 k-points) to 3.9 min (80 atoms, 6 k-points, bands at 17 k-points) on 16 vCPUs (AMD EPYC), summing to 9.2 min.", "r²SCAN+rVV10 single point with band energies, 2 runs (4 atoms, bands at 1 k-point): 3 s (108 k-points) and 3 s (64 k-points) on 4 vCPUs (AMD EPYC).", "HSE06 single point, 5 runs: from 14 s (4 atoms, 108 k-points) to 2.5 min (56 atoms, 4 k-points, cell with vacuum) on 16 vCPUs (AMD EPYC), summing to 6.7 min.", "Together these used 8.5 vCPU-hours.", "These runs were for 4 cuts of its faces together."]}}